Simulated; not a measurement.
{"formula": "LaMgPd2Si2", "space_group": "P-3m1", "property": "Bader charges", "method": {"name": "r²SCAN, with Bader's analysis of the density", "program": "our DFT code", "known_error": "In our tests on over 100 crystals, our DFT code's and VASP's mean charges of an element differed by 0.01 e in the median, and by about 0.3 e at most, in perchlorates, where our DFT code's match a calculation with all the electrons."}, "notes": ["A Bader charge is not an oxidation state: in a salt it's usually smaller, and in an alloy it also counts how the atoms share the space.", "Our own script averages the atoms' charges, and gives any maximum of the density on a bond between two like atoms of a non-metal or metalloid to those atoms.", "Electrons between the atoms, as in an electride, count as an atom's unless the density has a maximum there."], "values": {"mean_charges_e": {"La": 1.57, "Mg": 1.62, "Pd": -1.21, "Si": -0.38}, "mean_basin_volumes_Å3": {"La": 22.7, "Mg": 5.3, "Pd": 22.5, "Si": 19.8}}, "structure": {"cell": {"a": 4.272, "c": 7.133}, "sites": [["La", "1a", 0, 0, 0], ["Mg", "1b", 0, 0, 0.5], ["Pd", "2d", "1/3", "2/3", 0.3376], ["Si", "2d", "1/3", "2/3", 0.7119]], "relaxed_in": "r²SCAN", "starting_structure": "a calculated one from the Alexandria database"}, "ground_state": {"method": "r²SCAN", "program": "our DFT code", "energy_above_hull_meV_per_atom": 37, "magnetic_order": "none"}, "run_times": {"this_property": ["Our DFT code, r²SCAN single point with Bader charges (6 atoms, 972 k-points): 15 s on 4 vCPUs (AMD EPYC)."]}}